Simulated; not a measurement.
{"formula": "Ca2Cr2O5", "space_group": "Ima2", "property": "Bader charges", "method": {"name": "r²SCAN+U (U = 1 eV on Cr), with Bader's analysis of the density", "program": "our DFT code", "known_error": "In our tests on over 100 crystals, our DFT code's and VASP's mean charges of an element differed by 0.01 e in the median, and by about 0.3 e at most, in perchlorates, where our DFT code's match a calculation with all the electrons."}, "notes": ["Sites are numbered by element in the order of the structure's list, and are given only where an element's atoms differ by 0.05 e or more.", "A Bader charge is not an oxidation state: in a salt it's usually smaller, and in an alloy it also counts how the atoms share the space.", "Our own script averages the atoms' charges, and gives any maximum of the density on a bond between two like atoms of a non-metal or metalloid to those atoms.", "The remaining notes are on the crystal's structure and ground state.", "In our tests on oxides, the gap in r²SCAN with a U missed measured ones by 0.5 eV on average, and was about as often too wide as too narrow.", "r²SCAN+U can choose the wrong magnetic order, or give one to a crystal that really has none."], "values": {"mean_charges_e": {"Ca": 1.58, "Cr": 1.8, "O": -1.35}, "charges_of_unlike_sites_e": {"Cr1": 1.84, "Cr2": 1.76, "O1": -1.32, "O2": -1.37, "O3": -1.35}, "mean_basin_volumes_Å3": {"Ca": 11.6, "Cr": 8.8, "O": 13.9}}, "structure": {"cell": {"a": 14.945, "b": 5.521, "c": 5.341}, "sites": [["Ca", "8c", 0.1039, 0.0213, 0], ["Cr", "4a", 0, 0, 0.4953], ["Cr", "4b", 0.25, 0.5663, 0.0489], ["O", "4b", 0.25, 0.6197, 0.4026], ["O", "8c", 0.013, 0.7483, 0.2466], ["O", "8c", 0.1357, 0.0576, 0.4856]], "relaxed_in": "r²SCAN+U (U = 1 eV on Cr)", "starting_structure": "a calculated one from the Materials Project"}, "ground_state": {"method": "r²SCAN+U", "program": "our DFT code", "energy_above_hull_meV_per_atom": 157, "magnetic_order": "antiferromagnetic"}, "run_times": {"this_property": ["Our DFT code, r²SCAN+U single point with Bader charges (36 atoms, 100 k-points, spin-polarised): 1.8 min on 16 vCPUs (AMD EPYC)."]}}